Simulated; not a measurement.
{"material": "amorphous SiO₂/largely crystalline HfO₂ with an oxide layer of 75% Pa and 25% B", "family": "dipole layers between amorphous silica and largely crystalline hafnia", "design": {"dopant": "B", "codopant": "Pa", "share": 75}, "added_cations_1e14_per_cm2": {"B": 1.81, "Pa": 5.44}, "method": "Learned potentials made this structure. NEP89 quenched the two films, and PET-MAD relaxed them, and then, with every mass set to 25 u, melted the middle of the stack at 5000 K, held it at 3200 K for 4.5 ps, cooled it to 1400 K in 9 ps and then to 100 K, and relaxed it. r²SCAN at 500 eV (PAW, Γ point, dipole correction) then relaxed it for up to 12 steps, towards 0.12 eV/Å. Atoms tagged 0 stayed where the potentials put them, and those tagged 2 moved as one body. The undoped stacks' and crystalline oxides' values were calculated beforehand in the DFT code, with the same PAW files. A threshold shift is the vacuum step of a blank, which is the same stack with a layer of HfO₂, less this stack's.", "check_against_measurements": "This method missed its check: for six elements, differences between mean shifts were 0.32 V off, where 0.25 was allowed and predicting no change gives 0.44. That supports a large change's direction, and not its size. The other quantities are unchecked. No measured shift was compared for B. No measured shift was compared for Pa.", "limits": "There is no silicon channel, gate metal or fixed charge, and the layer was put at the interface by hand. The potentials have no explicit long-range electrostatics. PET-MAD's energies favour large dipoles more than r²SCAN's do, so it probably exaggerates differences between layers. The slab's free faces can set its gap. The melt's height is fixed by an assumed volume for each oxide, which the added thickness mostly repeats.", "note": "This is one small glass. Its step scatters from glass to glass by 0.6 to 1.2 V, depending on the layer, so only the mean of many is a prediction. A state's shares are as the DFT code divides it among the atoms, and another division would give other shares.", "zero_of_the_shifts": "The blank only adds HfO₂ to HfO₂, which should shift nothing, yet its vacuum step lies 0.26 ± 0.05 V from that of the stack with no layer, for an unknown cause. So the zero of these shifts is unsure by about that much, and those from the blank were mostly more negative than the measured ones. This layer's mean shift is negative from the blank and positive from the stack with no layer, so the calculation doesn't show which way it moves a threshold.", "threshold_shift_of_all_cells_V": {"mean": -0.244, "standard_error": 0.064, "cells": 126, "mean_from_the_stack_with_no_layer": 0.022}, "r2SCAN": {"vacuum_step_hafnia_less_silica_eV": -1.554, "slab_gap_eV": 3.318, "highest_filled_state_shares": {"Si": 0.0, "O": 0.95, "Hf": 0.04, "Pa": 0.0, "B": 0.0}, "lowest_empty_state_shares": {"Si": 0.0, "O": 0.1, "Hf": 0.01, "Pa": 0.89, "B": 0.0}, "threshold_shift_V": -0.298, "largest_force_left_eV_per_angstrom": 0.645, "dopants": {"B": {"effective_coordination_number": 2.95, "oxygen_bond_angstrom": 1.367, "share_of_its_oxygens_on_Si": 0.6, "share_of_its_oxygens_on_Hf": 0.2}, "Pa": {"effective_coordination_number": 5.53, "oxygen_bond_angstrom": 2.184, "share_of_its_oxygens_on_Si": 0.28, "share_of_its_oxygens_on_Hf": 0.75}}, "Si_O_Si_bridges": 41, "oxygens_on_one_Si": 14, "O_O_bonds": 0}, "structure_from_the_learned_potentials": {"cell_angstrom": [10.5, 10.5, 29.0], "elements": "Si Si Si O O O O O Si O O O O O O O O O Si O Si O O O Si O O O O O Si O Si O O Si Si O Si Si Si O O O Si O O O Si O O Si O Si Si O O O O O O O O Si O O O Si Si O Si Si Hf O O Hf Hf O Hf O O O O O O Hf O Hf O Hf Hf O O Hf Hf O O O O Hf O O Hf O O O O Hf Hf Hf O Hf O O O O O Hf O O O O O Hf O Hf Hf O Hf O O O Hf O Hf O O O O O Hf O O O Pa O O O O O O O Pa B O O O O O O O Pa Pa O O B O Pa O Pa", "tags": "10100011001001011011010010101011010110001111011001101101000110010101100012212221222112122222121212221112112111221111212111212122111122222121112111111111111111111111111111", "positions_angstrom": [[6.083, 8.71, 11.173], [5.356, 6.507, 5.73], [5.477, 1.743, 9.051], [4.18, 5.397, 5.57], [1.628, 4.806, 5.498], [1.114, 8.47, 7.664], [4.642, 2.682, 10.035], [3.835, 4.044, 12.011], [8.049, 5.33, 5.942], [6.78, 2.412, 8.395], [0.521, 1.808, 13.196], [6.089, 2.103, 5.878], [2.906, 4.525, 7.794], [2.778, 0.646, 12.125], [0.042, 10.028, 5.866], [8.878, 1.176, 9.936], [6.319, 4.077, 11.632], [6.75, 5.894, 5.137], [3.232, 5.532, 9.023], [7.536, 9.497, 11.033], [1.043, 8.726, 6.072], [5.493, 8.114, 9.715], [2.514, 9.02, 5.513], [9.442, 9.755, 8.198], [10.377, 1.7, 9.446], [4.476, 9.098, 7.417], [4.986, 9.758, 11.801], [7.927, 3.803, 6.451], [0.72, 9.779, 12.669], [8.487, 1.21, 6.648], [9.591, 4.267, 10.552], [0.864, 1.09, 10.574], [0.017, 8.71, 8.822], [10.357, 5.485, 11.279], [3.513, 2.834, 5.857], [1.178, 0.816, 12.138], [7.582, 0.628, 10.824], [0.571, 7.324, 5.412], [4.574, 1.642, 6.23], [4.758, 7.742, 8.25], [3.994, 10.413, 12.877], [9.457, 7.978, 12.179], [6.202, 0.636, 9.932], [7.419, 1.402, 12.255], [0.358, 5.767, 5.851], [0.018, 3.293, 9.628], [0.674, 9.037, 10.242], [5.62, 6.753, 7.313], [9.351, 6.058, 8.377], [2.143, 5.49, 10.2], [8.702, 5.006, 9.419], [4.083, 9.208, 5.836], [4.651, 5.215, 9.766], [1.387, 5.769, 11.592], [9.804, 0.37, 7.07], [9.675, 7.391, 9.174], [4.896, 7.964, 5.111], [0.142, 5.61, 7.472], [4.504, 1.344, 7.834], [4.44, 0.996, 18.226], [2.891, 2.927, 13.838], [0.369, 1.413, 7.774], [4.37, 0.25, 5.412], [4.941, 4.037, 10.85], [9.456, 5.36, 5.116], [1.517, 7.32, 12.062], [3.315, 7.041, 8.417], [0.41, 8.47, 11.733], [7.858, 5.166, 16.501], [8.207, 6.273, 7.263], [3.06, 4.377, 6.17], [7.349, 2.369, 6.859], [0.924, 2.389, 15.133], [9.921, 5.108, 23.832], [6.424, 7.915, 23.888], [4.55, 10.243, 19.775], [1.174, 9.066, 23.457], [9.923, 10.358, 23.834], [8.171, 3.815, 23.462], [1.048, 8.305, 17.011], [1.173, 7.596, 22.066], [1.171, 5.072, 21.874], [2.921, 5.108, 23.828], [2.389, 5.831, 15.724], [8.486, 3.13, 18.842], [2.923, 1.232, 22.358], [4.16, 6.072, 17.724], [8.174, 9.065, 23.461], [6.419, 2.665, 23.889], [6.422, 1.229, 22.363], [1.172, 3.816, 23.456], [8.17, 2.344, 22.075], [10.45, 7.157, 14.74], [2.923, 6.482, 22.358], [8.135, 5.018, 19.494], [4.681, 10.321, 21.876], [2.867, 8.996, 19.355], [2.923, 7.918, 23.884], [4.678, 5.072, 21.876], [4.673, 3.816, 23.459], [2.892, 6.347, 20.16], [6.604, 6.275, 20.196], [1.136, 10.149, 19.811], [8.173, 7.595, 22.072], [7.68, 3.904, 15.503], [1.315, 5.997, 18.075], [8.172, 5.069, 21.878], [2.804, 2.312, 18.337], [0.438, 5.774, 16.148], [7.882, 10.015, 16.336], [4.675, 7.596, 22.07], [9.92, 1.23, 22.361], [9.332, 9.531, 15.066], [0.821, 3.307, 18.792], [3.061, 3.78, 19.756], [9.965, 1.716, 16.31], [8.172, 10.32, 21.879], [4.827, 8.087, 15.008], [6.422, 5.106, 23.835], [10.092, 1.016, 20.23], [6.66, 1.158, 16.479], [4.635, 3.51, 17.721], [1.171, 10.321, 21.874], [9.987, 1.868, 18.296], [9.926, 7.917, 23.884], [4.007, 4.737, 16.045], [4.676, 9.066, 23.459], [1.17, 2.345, 22.067], [1.249, 4.995, 19.76], [6.384, 7.67, 12.412], [8.353, 0.512, 18.218], [9.882, 5.83, 20.184], [6.424, 6.479, 22.362], [4.673, 2.346, 22.069], [9.922, 6.481, 22.36], [6.423, 10.356, 23.837], [2.924, 10.358, 23.827], [0.107, 4.177, 15.126], [2.92, 2.668, 23.882], [1.308, 0.78, 18.169], [2.701, 7.516, 17.972], [7.924, 8.589, 17.705], [9.923, 2.667, 23.886], [6.338, 0.918, 20.135], [7.526, 3.403, 13.27], [5.987, 8.876, 19.595], [8.058, 5.415, 13.258], [1.733, 0.381, 15.283], [7.778, 6.553, 15.637], [6.838, 5.057, 17.784], [4.627, 1.161, 13.77], [3.726, 8.48, 16.544], [4.798, 5.107, 19.536], [2.831, 3.92, 12.87], [3.544, 9.164, 13.84], [1.792, 4.778, 12.814], [10.059, 8.874, 19.75], [5.017, 3.317, 14.732], [8.959, 3.417, 11.733], [6.294, 3.636, 19.924], [6.595, 8.995, 15.111], [1.014, 9.084, 15.099], [8.019, 9.311, 19.659], [4.995, 6.148, 15.021], [9.243, 5.334, 17.396], [4.232, 2.418, 14.128], [2.853, 0.986, 20.282], [6.47, 2.193, 18.215], [2.439, 3.023, 16.468], [8.191, 7.441, 13.79]]}, "structure_after_r2SCAN": {"cell_angstrom": [10.5, 10.5, 29.0], "elements": "Si Si Si O O O O O Si O O O O O O O O O Si O Si O O O Si O O O O O Si O Si O O Si Si O Si Si Si O O O Si O O O Si O O Si O Si Si O O O O O O O O Si O O O Si Si O Si Si Hf O O Hf Hf O Hf O O O O O O Hf O Hf O Hf Hf O O Hf Hf O O O O Hf O O Hf O O O O Hf Hf Hf O Hf O O O O O Hf O O O O O Hf O Hf Hf O Hf O O O Hf O Hf O O O O O Hf O O O Pa O O O O O O O Pa B O O O O O O O Pa Pa O O B O Pa O Pa", "tags": "10100011001001011011010010101011010110001111011001101101000110010101100012212221222112122222121212221112112111221111212111212122111122222121112111111111111111111111111111", "positions_angstrom": [[6.164, 8.637, 11.107], [5.356, 6.507, 5.73], [5.51, 1.678, 9.038], [4.18, 5.397, 5.57], [1.628, 4.806, 5.498], [1.114, 8.47, 7.664], [4.721, 2.558, 10.132], [4.066, 4.248, 12.009], [8.049, 5.33, 5.942], [6.78, 2.412, 8.395], [0.739, 1.666, 13.083], [6.089, 2.103, 5.878], [2.906, 4.525, 7.794], [2.936, 0.569, 11.913], [0.042, 10.028, 5.866], [8.948, 1.142, 9.881], [6.51, 4.051, 11.411], [6.75, 5.894, 5.137], [3.294, 5.516, 8.991], [7.637, 9.386, 10.95], [1.043, 8.726, 6.072], [5.545, 8.024, 9.689], [2.514, 9.02, 5.513], [9.442, 9.755, 8.198], [10.435, 1.684, 9.403], [4.476, 9.098, 7.417], [5.15, 9.83, 11.559], [7.927, 3.803, 6.451], [0.938, 9.66, 12.538], [8.487, 1.21, 6.648], [9.686, 4.224, 10.52], [0.943, 1.001, 10.46], [0.017, 8.71, 8.822], [10.465, 5.43, 11.255], [3.513, 2.834, 5.857], [1.337, 0.687, 11.982], [7.645, 0.517, 10.689], [0.571, 7.324, 5.412], [4.574, 1.642, 6.23], [4.758, 7.742, 8.25], [4.11, 10.282, 12.664], [9.611, 7.886, 12.043], [6.32, 0.491, 9.723], [7.428, 1.348, 12.082], [0.358, 5.767, 5.851], [0.117, 3.269, 9.599], [0.841, 8.945, 10.163], [5.62, 6.753, 7.313], [9.351, 6.058, 8.377], [2.255, 5.413, 10.198], [8.763, 4.978, 9.429], [4.083, 9.208, 5.836], [4.747, 5.123, 9.62], [1.499, 5.658, 11.58], [9.804, 0.37, 7.07], [9.658, 7.399, 9.172], [4.896, 7.964, 5.111], [0.142, 5.61, 7.472], [4.504, 1.344, 7.834], [4.966, 0.548, 17.956], [3.161, 2.78, 13.625], [0.369, 1.413, 7.774], [4.37, 0.25, 5.412], [5.061, 4.013, 10.758], [9.456, 5.36, 5.116], [1.668, 7.221, 12.047], [3.315, 7.041, 8.417], [0.564, 8.368, 11.626], [8.277, 4.795, 16.37], [8.207, 6.273, 7.263], [3.06, 4.377, 6.17], [7.349, 2.369, 6.859], [1.237, 1.916, 15.011], [10.413, 4.491, 23.542], [6.916, 7.298, 23.598], [5.102, 9.722, 19.478], [1.666, 8.449, 23.166], [10.415, 9.741, 23.543], [8.664, 3.198, 23.171], [1.425, 7.74, 16.618], [1.665, 6.979, 21.776], [1.663, 4.455, 21.584], [3.414, 4.491, 23.538], [2.791, 5.384, 15.525], [8.971, 2.676, 18.616], [3.415, 0.615, 22.068], [4.702, 5.731, 17.416], [8.667, 8.448, 23.171], [6.912, 2.048, 23.598], [6.914, 0.612, 22.073], [1.664, 3.199, 23.166], [8.662, 1.727, 21.784], [10.843, 6.652, 14.447], [3.416, 5.865, 22.068], [8.624, 4.514, 19.307], [5.173, 9.704, 21.585], [3.387, 8.485, 18.889], [3.416, 7.301, 23.593], [5.17, 4.455, 21.586], [5.165, 3.199, 23.168], [3.423, 5.747, 19.939], [7.051, 5.715, 19.954], [1.667, 9.57, 19.499], [8.665, 6.978, 21.782], [8.068, 3.588, 15.308], [1.833, 5.581, 17.852], [8.664, 4.452, 21.588], [3.282, 1.799, 18.015], [0.804, 5.434, 16.033], [8.575, 9.883, 16.03], [5.167, 6.979, 21.78], [10.412, 0.613, 22.071], [9.842, 8.996, 14.713], [1.275, 2.826, 18.461], [3.524, 3.25, 19.438], [10.204, 1.008, 16.102], [8.664, 9.703, 21.588], [5.351, 7.815, 14.347], [6.914, 4.489, 23.545], [10.544, 0.417, 19.925], [7.139, 0.833, 16.11], [5.072, 3.119, 17.397], [1.663, 9.704, 21.584], [10.438, 1.377, 18.131], [10.418, 7.3, 23.594], [4.499, 4.476, 15.762], [5.168, 8.449, 23.169], [1.662, 1.728, 21.777], [1.757, 4.49, 19.478], [6.262, 7.677, 12.453], [8.668, 0.2, 18.008], [10.389, 5.289, 19.939], [6.916, 5.862, 22.072], [5.165, 1.729, 21.779], [10.414, 5.864, 22.07], [6.915, 9.739, 23.547], [3.416, 9.741, 23.537], [0.505, 3.704, 15.247], [3.413, 2.051, 23.592], [1.758, 0.293, 17.906], [3.2, 7.103, 17.436], [8.637, 8.371, 17.325], [10.415, 2.05, 23.595], [6.816, 0.348, 19.864], [7.568, 3.318, 13.098], [6.514, 8.352, 19.142], [8.13, 5.337, 13.142], [2.009, -0.067, 14.997], [8.257, 6.216, 15.605], [7.254, 4.56, 17.614], [4.717, 0.902, 13.701], [3.911, 8.03, 15.82], [5.238, 4.614, 19.243], [3.036, 3.869, 12.775], [3.744, 8.899, 13.442], [1.895, 4.596, 12.742], [10.559, 8.339, 19.416], [5.391, 3.091, 14.339], [9.121, 3.323, 11.708], [6.668, 3.073, 19.609], [7.122, 8.658, 14.889], [1.628, 8.548, 14.721], [8.54, 8.887, 19.312], [5.43, 5.897, 14.701], [9.647, 4.958, 17.296], [4.452, 2.214, 13.898], [3.349, 0.377, 19.99], [6.908, 1.771, 17.9], [2.889, 2.416, 16.175], [8.67, 7.218, 13.822]]}, "run_times": ["melt and quench of 2 cells with the learned potential PET-MAD, 64 runs (170 atoms): 2,174 to 5,826 s each on 4 vCPUs (AMD EPYC, Intel Xeon).", "r²SCAN relaxation, 128 runs (170 atoms): 224 to 2,794 s each on 16 vCPUs (AMD EPYC, Intel Xeon).", "HSE06 single point, 4 runs (170 atoms): 547 to 1,471 s each on 16 vCPUs (AMD EPYC, Intel Xeon)."]}